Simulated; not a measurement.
{"formula": "Fe2B7", "space_group": "Pbam", "property": "surface energy and work function", "of": {"face": "(1 1 0)", "terminations": ["4 B, with 4 B at 0.35 Å beneath it as cut", "FeB3, with Fe2B2 at 0.61 Å beneath it as cut"]}, "method": {"name": "r²SCAN on a slab", "program": "dft", "known_error": "In our r²SCAN tests on four faces of Fe and Ni, work functions were 0.25 to 1.0 eV too low, and Fe's mean surface energy matched measurement; other magnets' are untested."}, "notes": ["Those differ slightly, which adds to the error of any difference between the runs, and can by itself fail a check.", "The slab was started in the crystal's magnetic order, and no other was tried at the face.", "The surface stress is rough: in our test on one face of a metal, it went from 0.8 to 1.9 N/m with the mesh and the thickness.", "The moments are sizes, for each element's outermost atoms, however deep those lie. Each is within a sphere whose radius is about 0.4 of its atom's shortest bond, so a change in that bond at the face changes the value by that alone.", "The cut breaks 41.8 Fe–B (2.00 to 2.28 Å), 22.7 B–B (1.67 to 2.01 Å) and 3.5 Fe–Fe (2.59 Å) bonds per nm², for the two new faces together.", "The slab's two sides differ, so its energy and stress are their means, and any pair of numbers is in the order of the terminations.", "The slab is bare and stoichiometric. A learned potential (PET-OMat) chose its cut and starting positions, from which r²SCAN relaxed it, with its middle held. A reconstruction may have been missed, and no other thickness was tried.", "The remaining notes are on the crystal's structure and ground state.", "The measured crystal that matches it was made under high pressure, and may be only metastable at normal pressure.", "r²SCAN puts the magnetic metals Cr, Fe and Co too low in energy beside many of their compounds, so one that has been made can seem unstable, most of all where that element is among its competing phases.", "r²SCAN can give a metal moments that are too large, or that the real one lacks, and can choose the wrong order."], "caution": "The crystal's structure or ground state is in some doubt; see the notes after the results.", "values": {"mean_surface_energy_J_per_m2": 3.05, "work_function_eV": [5.52, 4.74], "mean_tensile_surface_stress_averaged_over_directions_N_per_m": 4.5, "outer_atoms_move_out_from_slab_middle_A": [{"B": {"least": -0.25, "greatest": -0.02}}, {"B": {"least": -0.39, "greatest": 0.07}, "Fe": 0.13}], "moment_within_spheres_of_topmost_atoms_μB": [{"Fe": 1.28}, {"Fe": 2.4}], "their_moment_within_spheres_in_the_crystal_μB": [{"Fe": 1.25}, {"Fe": 1.25}]}, "structure": {"cell": {"a": 10.579, "b": 16.985, "c": 2.867}, "sites": [["Fe", "4g", 0.0319, 0.2216, 0], ["Fe", "4g", 0.11, 0.9667, 0], ["Fe", "4h", 0.1784, 0.6215, 0.5], ["Fe", "4h", 0.2336, 0.3843, 0.5], ["B", "4g", 0.0573, 0.5537, 0], ["B", "4g", 0.1004, 0.4451, 0], ["B", "4g", 0.1383, 0.838, 0], ["B", "4g", 0.1444, 0.7195, 0], ["B", "4g", 0.2078, 0.1792, 0], ["B", "4g", 0.2125, 0.2884, 0], ["B", "4g", 0.2116, 0.5223, 0], ["B", "4h", 0.0254, 0.3992, 0.5], ["B", "4h", 0.0375, 0.0478, 0.5], ["B", "4h", 0.0445, 0.7008, 0.5], ["B", "4h", 0.0533, 0.8685, 0.5], ["B", "4h", 0.1082, 0.302, 0.5], ["B", "4h", 0.124, 0.1404, 0.5], ["B", "4h", 0.194, 0.0367, 0.5]], "relaxed_in": "r²SCAN", "starting_structure": "a measured one from the Crystallography Open Database", "slab": {"atoms": 144, "thickness_A": 18.0, "surface_cell": {"a": 2.87, "b": 20.01, "gamma": 90.0}}}, "ground_state": {"method": "r²SCAN", "program": "dft", "energy_above_hull_meV_per_atom": 15, "magnetic_order": "antiferromagnetic", "kind_of_order_is_decided_in_this_method": false}, "notes_on_the_results": {"notes": ["Another cut of this face gives 3.02 J/m², as the mean of its two sides.", "The remaining notes are on the crystal's structure and ground state.", "The magnetic order is undecided, since the lowest states are too close to rank with confidence.", "Against the structure on which the magnetic orders were first compared, the lowest one's relaxation shifts atoms by up to 0.10 Å."]}, "run_times": {"this_property": ["The learned potential PET-OMat, first guess at the structure, which DFT may not use (72 atoms): 25 s on 4 vCPUs (AMD EPYC).", "The learned potential PET-OMat, screening and relaxations of candidate slabs, 5 runs: from 10 s (at most 96 atoms) to 4.8 min (at most 200 atoms, 2 faces) on 16 vCPUs, summing to 11 min.", "r²SCAN relaxation in a fixed cell, 3 runs (72 atoms, spin-polarised, cell with vacuum): from 2.5 min (39 k-points, 7 steps) to 4.9 min (52 k-points, 6 steps) on 16 vCPUs (AMD EPYC), summing to 12 min.", "r²SCAN single point, 8 runs (spin-polarised): from 2.7 min (72 atoms, 76 k-points, cell with vacuum) to 16 min (144 atoms, 57 k-points, cell with vacuum) on 16 vCPUs (AMD EPYC), summing to 66 min.", "r²SCAN relaxation in a fixed cell, 2 runs (144 atoms, 26 k-points, spin-polarised, cell with vacuum): 4.1 h (6 steps) and 5.1 h (8 steps) on 16 vCPUs (AMD EPYC).", "Together these used 173 vCPU-hours.", "These runs were for 5 cuts of its faces together."]}}